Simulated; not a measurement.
{"formula": "K2SbF5", "space_group": "Cmcm", "property": "surface energy and band edges", "of": {"face": "(1 3 0)", "termination": "2 F, with KSb at 0.53 Å beneath it as cut"}, "method": {"name": "r²SCAN on a slab, with HSE06 for the band edges that are marked so", "program": "dft", "known_error": "In our tests on ten faces, ionisation energies were on average 0.4 eV off in HSE06 and 0.8 in r²SCAN, and up to 1.1 and 1.7 too low (MgO), and seven faces' affinities 0.3 and 0.4 eV off on average, and up to 0.9 and 1.2; the surface energy is untested."}, "notes": ["The cut breaks 21.3 K–F (2.59 to 3.22 Å) bonds per nm², for the two new faces together.", "The slab is bare and stoichiometric. A learned potential (PET-OMat) chose its cut and starting positions, from which r²SCAN relaxed it, with its middle held. A reconstruction may have been missed.", "The values leave out spin–orbit coupling.", "The remaining notes are on the crystal's structure and ground state.", "The gap of a halide in r²SCAN is typically 25 to 35% too narrow, by our tests."], "caution": "Some of these results are doubtful; see the notes after them.", "values": {"surface_energy_J_per_m2": null, "ionisation_energy_eV": 6.34, "electron_affinity_eV": 1.05, "ionisation_energy_hse06_eV": 6.89, "electron_affinity_hse06_eV": 0.82, "gap_at_face_eV": 5.29, "tensile_surface_stress_averaged_over_directions_N_per_m": 0.0, "outer_atoms_move_out_from_slab_middle_A": {"F": -0.23}}, "structure": {"cell": {"a": 6.225, "b": 13.275, "c": 6.55}, "sites": [["K", "4c", 0, 0.0612, 0.25], ["K", "4c", 0, 0.7441, 0.25], ["Sb", "4c", 0, 0.411, 0.25], ["F", "4c", 0, 0.2635, 0.25], ["F", "16h", 0.238, 0.381, 0.0337]], "relaxed_in": "r²SCAN", "starting_structure": "a measured one from the Crystallography Open Database", "slab": {"atoms": 80, "thickness_A": 18.0, "surface_cell": {"a": 6.55, "b": 11.46, "gamma": 90.0}}}, "ground_state": {"method": "r²SCAN", "program": "dft", "energy_above_hull_meV_per_atom": 0, "magnetic_order": "none"}, "notes_on_the_results": {"notes": ["Relaxed in a learned potential, the crystal would itself distort in this face's cell. That may have lowered the surface energy by up to 0.03 J/m², so it isn't given as a value. The slab's free planes may have distorted too, so its other values are less sure.", "Another cut of this face, which the learned potential puts about as low or lower, wasn't calculated to the end or failed a check."]}, "run_times": {"this_property": ["The learned potential PET-OMat, first guess at the structure, which DFT may not use (16 atoms): 12 s on 4 vCPUs (AMD EPYC).", "The learned potential PET-OMat, screening and relaxations of candidate slabs, 4 runs (at most 128 atoms): from 94 s (1 face) to 9.6 min (13 faces) on 16 vCPUs (Intel Xeon), summing to 17 min.", "r²SCAN relaxation in a fixed cell, 8 runs (cell with vacuum): from 14 s (32 atoms, 9 k-points, 8 steps) to 1.7 min (128 atoms, 4 k-points, 9 steps) on 16 vCPUs (AMD EPYC), summing to 5.8 min.", "r²SCAN single point, 8 runs (cell with vacuum): from 14 s (32 atoms, 16 k-points) to 89 s (128 atoms, 6 k-points) on 16 vCPUs (AMD EPYC), summing to 4.5 min.", "r²SCAN single point, 5 runs: from 11 s (16 atoms, 4×4×4 k-mesh) to 24 s (16 atoms, 66 k-points) on 4 vCPUs (AMD EPYC), summing to 83 s.", "r²SCAN single point with band energies, 3 runs (cell with vacuum): from 19 s (48 atoms, 16 k-points, bands at 13 k-points) to 2.3 min (128 atoms, 6 k-points, bands at 12 k-points) on 16 vCPUs (AMD EPYC), summing to 3.5 min.", "r²SCAN single point with band energies, 2 runs (16 atoms, bands at 1 k-point): 7 s (3×3×3 k-mesh) and 8 s (36 k-points) on 4 vCPUs (AMD EPYC).", "HSE06 single point with band energies (16 atoms, 3×3×3 k-mesh, bands at 5 k-points): 17 s on 16 vCPUs (AMD EPYC).", "HSE06 single point, 2 runs (4 k-points, cell with vacuum): 29 s (32 atoms) and 59 s (48 atoms) on 16 vCPUs.", "Together these used 8.7 vCPU-hours.", "These runs were for 5 cuts of its faces together."]}}